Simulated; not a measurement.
{"formula": "MgMoO4", "space_group": "C2/c", "property": "one free layer's structure and bands, and the energy to peel it off the crystal", "method": {"name": "r²SCAN+rVV10, with HSE06 for the gap that is marked so", "program": "dft", "known_error": "In our tests its exfoliation energies lay within the wide scatter of measurements for three crystals and 35% under the one measurement for a fourth, the gaps of 11 monolayers were on average a fifth narrower than tunnelling spectra give on a substrate (which itself narrows them), and the ionisation energies of three dichalcogenides were within 0.15 eV of the usual values on a substrate, so that with the narrow gaps their affinities came out 0.4 to 0.6 eV too large, while wide-gap BN's ionisation energy was 1.5 eV too small. Those tests were all without HSE06."}, "notes": ["The layer's values leave out spin–orbit coupling.", "The shortest contact between the crystal's layers is O–O.", "The layer was relaxed with about 14 Å of vacuum between its images, keeping its symmetry, and wasn't tested for distortions or unstable vibrations. Its cell is converged to about 0.3% by its stress, with any steps made between relaxations in fixed cells.", "The space group and the ground state are the bulk crystal's, as are the sizes of the errors in the later notes, though their warnings about the method hold for the layer too.", "The remaining notes are on the crystal's structure and ground state.", "In a wide-gap oxide of Ti, V, Nb, Ta, Mo or W, the gap in r²SCAN+rVV10 is typically 0 to 15% below the measured edge of absorption, by our tests."], "caution": "Some of these results are doubtful; see the notes after them.", "values": {"exfoliation_energy_meV_per_Å2": 25.3, "exfoliation_energy_meV_per_atom": 49, "layer_band_gap_eV": 3.7, "layer_gap_is_direct": true, "layer_valence_top_at": "Γ", "layer_conduction_bottom_at": "Γ", "layer_band_gap_hse06_eV": 4.77, "layer_ionisation_energy_eV": 8.45, "layer_electron_affinity_eV": 4.74, "layer_magnetic_order": "none", "layer_thickness_between_outermost_nuclei_Å": 4.4, "layer_strain_when_freed_percent": {"least": -1.1, "greatest": 0.3}, "layer_spacing_in_the_crystal_Å": 6.01, "shortest_contact_between_layers_Å": 2.85}, "structure": {"free_layer": {"layer_group_in_its_standard_setting": "p112/a", "cell": {"a": 4.821, "b": 4.855, "gamma": 100.12}, "columns": ["element", "x", "y", "height_Å"], "atoms": [["Mg", 0.75, 0.0, -1.053], ["Mg", 0.25, 0.0, 1.053], ["Mo", 0.25, 0.5, -1.19], ["Mo", 0.75, 0.5, 1.19], ["O", 0.0208, 0.275, -2.2], ["O", 0.4792, 0.725, -2.2], ["O", 0.0187, 0.7419, -0.508], ["O", 0.4813, 0.2581, -0.508], ["O", 0.5187, 0.7419, 0.508], ["O", 0.9813, 0.2581, 0.508], ["O", 0.5208, 0.275, 2.2], ["O", 0.9792, 0.725, 2.2]], "relaxed_in": "r²SCAN+rVV10"}, "bulk_crystal": {"cell": {"a": 6.279, "b": 12.014, "c": 4.828, "beta": 130.02}, "sites": [["Mg", "4e", 0, 0.0901, 0.25], ["Mo", "4e", 0, 0.5992, 0.25], ["O", "8f", 0.2171, 0.3175, 0.7317], ["O", "8f", 0.2441, 0.4587, 0.2203]], "relaxed_in": "r²SCAN+rVV10", "starting_structure": "a calculated one from the Alexandria database"}}, "ground_state": {"method": "r²SCAN+rVV10", "program": "dft", "energy_above_hull_meV_per_atom": 45, "magnetic_order": "none"}, "notes_on_the_results": {"notes": ["Where the edges lie is less sure than the gap, since other valleys may come close.", "In HSE06, by the DFT code, at the same positions and without spin–orbit coupling, the layer's gap is 4.77 eV, direct or nearly so. The crystal's gap in HSE06 is 4.42 eV.", "The remaining notes are on the crystal's structure and ground state.", "The crystal lies 45 meV per atom above another structure of this formula, one built by analogy with a form of ZnMoO₄, in space group P2/c.", "Another structure of this formula, a measured one (COD 2300504) in space group C2/m, lies 27 meV per atom below the crystal."]}, "run_times": {"this_property": ["r²SCAN+rVV10 single point, 9 runs (12 atoms): from 7 s (5×5×5 k-mesh) to 13 s (25 k-points, cell with vacuum) on 4 vCPUs, summing to 84 s.", "r²SCAN+rVV10 single point, 2 runs (12 atoms, 5×5×5 k-mesh): 5 to 7 s each on 16 vCPUs (AMD EPYC).", "r²SCAN+rVV10 relaxation in a fixed cell, 5 runs (12 atoms, 25 k-points, cell with vacuum): from 7 s to 9 s (both of those: 5 steps) on 16 vCPUs (AMD EPYC), summing to 41 s.", "r²SCAN+rVV10 single point with band energies (12 atoms, 25 k-points, bands at 68 k-points, cell with vacuum): 14 s on 16 vCPUs (AMD EPYC).", "r²SCAN+rVV10 single point with band energies (12 atoms, 25 k-points, bands at 10 k-points, cell with vacuum): 11 s on 4 vCPUs (AMD EPYC).", "HSE06 single point with band energies, 2 runs (12 atoms, bands at 4 k-points): 12 s (45 k-points) and 13 s (15 k-points, cell with vacuum) on 16 vCPUs (AMD EPYC).", "Together these used 31 vCPU-minutes."]}}